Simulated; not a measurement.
{"formula": "YIrBi", "space_group": "F-43m", "property": "Bader charges", "method": {"name": "r²SCAN+rVV10, with Bader's analysis of the density", "program": "our DFT code", "known_error": "In our tests on over 100 crystals, our DFT code's and VASP's mean charges of an element differed by 0.01 e in the median, and by about 0.3 e at most, in perchlorates, where our DFT code's match a calculation with all the electrons."}, "notes": ["A Bader charge is not an oxidation state: in a salt it's usually smaller, and in an alloy it also counts how the atoms share the space.", "Our own script averages the atoms' charges, and gives any maximum of the density on a bond between two like atoms of a non-metal or metalloid to those atoms.", "Electrons between the atoms, as in an electride, count as an atom's unless the density has a maximum there.", "The values leave out spin–orbit coupling."], "structure": {"cell": {"a": 6.632}, "sites": [["Y", "4a", 0, 0, 0], ["Ir", "4c", 0.25, 0.25, 0.25], ["Bi", "4b", 0.5, 0.5, 0.5]], "relaxed_in": "r²SCAN+rVV10", "starting_structure": "a calculated one from the Open Quantum Materials Database"}, "values": {"mean_charges_e": {"Y": 1.71, "Ir": -1.6, "Bi": -0.11}, "mean_basin_volumes_Å3": {"Y": 15.6, "Ir": 28.1, "Bi": 29.2}}, "ground_state": {"method": "r²SCAN+rVV10", "program": "our DFT code", "energy_above_hull_meV_per_atom": 110, "magnetic_order": "none"}, "run_times": {"this_property": ["Our DFT code, r²SCAN+rVV10 single point with Bader charges (3 atoms, 14×14×14 k-mesh): 11 s on 4 vCPUs (Intel Xeon)."]}}